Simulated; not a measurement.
{"formula": "Mg2HfPt", "space_group": "F-43m", "property": "elastic stiffness", "method": {"name": "r²SCAN, from the stresses under strains of about 1% with the atoms relaxed, at 0 K", "program": "dft", "known_error": "In our tests of r²SCAN on semiconductors and insulators without moments, the bulk modulus was typically 6% from the measured one (167 crystals), and the shear modulus 4%, mostly too high (57). The strained cells have tetrahedra with Blöchl's correction."}, "notes": ["The constants are the independent ones, in Voigt's notation.", "The first three moduli are a polycrystal's, as Hill's means of Reuss's and Voigt's bounds, and they give the sound speeds and the Debye temperature. The hydrostatic bulk modulus is a single crystal's, in the limit of zero pressure. The minimum conductivity is Cahill's estimate of what vibrations alone would carry in the same solid fully disordered, at high temperature, and isn't the crystal's.", "An elastically stable crystal can still have unstable vibrations.", "The values leave out spin–orbit coupling.", "The remaining notes are on the crystal's structure and ground state.", "In an intermetallic compound, boride, carbide or silicide of a transition metal, the gap in r²SCAN can be too wide as well as too narrow."], "structure": {"cell": {"a": 6.568}, "sites": [["Mg", "4a", 0, 0, 0], ["Mg", "4c", 0.25, 0.25, 0.25], ["Hf", "4b", 0.5, 0.5, 0.5], ["Pt", "4d", 0.75, 0.75, 0.75]], "relaxed_in": "r²SCAN", "starting_structure": "a calculated one from the Open Quantum Materials Database"}, "values": {"bulk_modulus_GPa": 116, "shear_modulus_GPa": 60.0, "young_modulus_GPa": 153, "poisson_ratio": 0.28, "elastically_stable": true, "elastic_constants_GPa": {"C11": 156, "C12": 95.8, "C44": 94.6}, "density_g_per_cm3": 9.9, "hydrostatic_bulk_modulus_GPa": 116, "bulk_modulus_bounds_GPa": [116, 116], "shear_modulus_bounds_GPa": [51.1, 68.9], "universal_anisotropy_index": 1.7, "bulk_over_shear_modulus": 1.93, "young_moduli_along_x_y_z_GPa": [83.5, 83.5, 83.5], "linear_compressibilities_along_x_y_z_per_TPa": [2.87, 2.87, 2.87], "longitudinal_sound_speed_km_per_s": 4.45, "transverse_sound_speed_km_per_s": 2.46, "mean_sound_speed_km_per_s": 2.74, "debye_temperature_K": 313, "minimum_lattice_thermal_conductivity_W_per_m_K": 0.77}, "ground_state": {"method": "r²SCAN", "program": "dft", "energy_above_hull_meV_per_atom": 71, "magnetic_order": "none"}, "run_times": {"this_property": ["r²SCAN relaxation in a fixed cell for the elastic constants, 2 runs (4 atoms, 16×16×16 k-mesh, 4 steps): 10 to 30 s each on 16 vCPUs."]}}